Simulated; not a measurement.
{"formula": "AgIn4Ga", "space_group": "I4/mcm", "property": "plasma frequency and Fermi velocity", "method": {"name": "r²SCAN", "program": "The DFT code and BoltzTraP2 26.3.1", "known_error": "In our tests on 28 metals, its plasma frequencies missed the measured ones by 13% in the median and were mostly too high, most of all in the magnets Fe and FeSn, at 1.7 and 2.6 times the measured."}, "notes": ["BoltzTraP2 interpolated the bands from 1221 irreducible k-points. The sums over the Fermi surface are at 300 K, without spin–orbit coupling. The plasma frequency is Drude's, unscreened. All electrons are taken to have one mean free path λ, which isn't calculated. Correlations that make electrons heavier are left out."], "values": {"plasma_frequency_eV": 6.2, "rms_fermi_velocity_1e5_m_per_s": 9.6, "resistivity_times_mean_free_path_1e-16_ohm_m2": 13.3, "lowest_plasma_frequency_eV": 6.12, "highest_plasma_frequency_eV": 6.37, "resistivity_times_mean_free_path_along_best_axis_1e-16_ohm_m2": 12.3, "resistivity_times_mean_free_path_along_worst_axis_1e-16_ohm_m2": 13.8}, "structure": {"cell": {"a": 6.888, "c": 11.884}, "sites": [["Ag", "4c", 0, 0, 0], ["In", "16l", 0.1556, 0.6556, 0.1312], ["Ga", "4a", 0, 0, 0.25]], "relaxed_in": "r²SCAN", "starting_structure": "a calculated one from the Alexandria database"}, "ground_state": {"method": "r²SCAN", "program": "dft", "energy_above_hull_meV_per_atom": 59, "magnetic_order": "none"}, "notes_on_the_results": {"notes": ["The plasma frequency is 6.12 eV in the ab plane and 6.37 along c, with a root mean square of 6.20. On their own k-mesh, these sums have 0.38 states per eV and atom at the Fermi level.", "The resistivity times λ is 13.8 × 10⁻¹⁶ Ω m² in the ab plane and 12.3 along c, with a harmonic mean of 13.3."]}, "run_times": {"this_property": ["r²SCAN single point with band energies (12 atoms, 200 k-points, bands at 30 k-points): 34 s on 4 vCPUs (Intel Xeon).", "r²SCAN single point with band energies, 8 runs (12 atoms, 200 k-points): from 9 s (bands at 84 k-points) to 52 s (bands at 520 k-points) on 16 vCPUs, summing to 4.1 min.", "BoltzTraP2, band interpolation and Boltzmann transport, 5 runs (12 atoms, 7 bands): from 11 s (30 irreducible k-points) to 31 s (1,221 irreducible k-points) on 4 vCPUs (Intel Xeon), summing to 85 s.", "Together these used 73 vCPU-minutes."]}}